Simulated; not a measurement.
{"formula": "HgC10N2H8Br2", "space_group": "Cmmm", "property": "relaxed structure and formation energy", "method": {"name": "r²SCAN+rVV10", "program": "dft", "known_error": "On molecular and organic crystals with hydrogen in our tests, none with a Hubbard U, it put 14 formation energies 0.1 eV per atom below their measured enthalpies, and made volumes 5% too small, on average. Its competing phases and elements may have used any of our builds. Put on one zero, their energies agreed within 0.13 meV per atom in nine of ten, but about one magnetic run in fifty ended in another state."}, "notes": ["A learned potential took the relaxation's first steps, and DFT finished it. No distortion of lower symmetry was looked for, except any that an order of spins or orbitals brings, so the crystal may be unstable against one.", "The values with spin–orbit coupling rest on a further run, with no atom moved. All the others leave it out.", "The hull is built from a list of measured and predicted phases of these elements, in the same method. Most of those were relaxed by a learned potential and then loosely by DFT, which in a few left the potential's cell as it was.", "The formation energy leaves out zero-point energy, which matters with so much hydrogen.", "An organic compound can lie far above the hull and still keep, since its bonds change only over high barriers.", "A label such as H1 counts that element's sites, in the structure's order.", "Our list of phases has no other structure of this formula, so none was compared.", "The gap in r²SCAN+rVV10 is typically 20 to 30% too narrow, by our tests."], "values": {"formation_energy_eV_per_atom": -0.061, "energy_above_hull_meV_per_atom": 251, "cohesive_energy_eV_per_atom": 4.8, "band_gap_eV": 1.84, "gap_is_direct": false, "least_direct_gap_eV": 2.24, "density_g_per_cm3": 3.02, "volume_Å3_per_atom": 12.35, "magnetic_order": "none", "formation_energy_with_spin_orbit_eV_per_atom": -0.06, "band_gap_with_spin_orbit_eV": 1.79, "least_direct_gap_with_spin_orbit_eV": 2.18, "dimensions_of_bonding": 2, "is_polar": false, "nearest_neighbours_Å": {"H–C": 1.08, "N–C": 1.34, "C–C": 1.38, "N–Hg": 2.28, "Hg–Br": 2.89}, "neighbours": {"N": "2 C at 1.34 Å (119° apart) and 1 Hg at 2.28 Å", "H1 and H2": "1 C at 1.08 Å", "Hg": "2 N at 2.28 Å (180° apart) and 4 Br at 2.89 Å [HgN₂Br₄ octahedron, angles 84 to 96°]", "C1": "3 C (2 at 1.40 and 1 at 1.48 Å)", "C2": "1 H at 1.08 Å and 2 C at 1.38 and 1.40 Å (C–C–C 120°)", "C3": "1 H at 1.08 Å, 1 N at 1.34 Å and 1 C at 1.38 Å (N–C–C 122°)", "Br": "2 Hg at 2.89 Å (84° apart)"}, "shortest_distances_of_other_pairs_Å": {"Hg–C": 3.18, "Hg–Hg": 3.87}, "lowest_mixture_of_other_formulas": [{"formula": "NH4Br", "space_group": "P-43m", "share_of_atoms": 0.522, "formation_energy_eV_per_atom": -0.6, "structure_is_from": "the Materials Project"}, {"formula": "C", "share_of_atoms": 0.435}, {"formula": "Hg", "share_of_atoms": 0.043}], "energy_above_that_mixture_meV_per_atom": 251}, "measured": ["Measured at 296 K: a = 11.688 Å, b = 12.561 Å and c = 3.945 Å (Pan et al., Acta Crystallographica C, 1999; COD 2008205). The relaxed volume is 1.9% smaller. In the measured cell, the relaxed fractional coordinates put every atom but H within 0.10 Å of its measured place, and every H within 0.20 Å. A measured place of H is often rough, above all where it was found with X-rays, which hardly see H and put it too near the atom that it is bonded to.", "Measured: volume 12.59 Å³/atom (296 K, diffraction)."], "structure": {"cell": {"a": 11.62, "b": 12.635, "c": 3.869}, "sites": [["N", "4g", 0.1966, 0, 0], ["H", "8p", 0.0846, 0.3289, 0], ["H", "8p", 0.203, 0.1625, 0], ["Hg", "2a", 0, 0, 0], ["C", "4g", 0.4364, 0, 0], ["C", "8p", 0.1263, 0.4055, 0], ["C", "8p", 0.2452, 0.4088, 0], ["Br", "4j", 0, 0.1703, 0.5]], "relaxed_in": "r²SCAN+rVV10", "before_relaxation": {"source": "a measured one from the Crystallography Open Database", "space_group": "Cmmm", "cell": {"a": 11.688, "b": 12.561, "c": 3.945}, "sites": [["N", "4g", 0.201, 0, 0], ["H", "8p", 0.0874, 0.3403, 0], ["H", "8p", 0.2162, 0.1533, 0], ["Hg", "2a", 0, 0, 0], ["C", "4g", 0.436, 0, 0], ["C", "8p", 0.1254, 0.4092, 0], ["C", "8p", 0.2422, 0.4124, 0], ["Br", "4j", 0, 0.1624, 0.5]]}}, "notes_on_the_results": {"notes": ["Through its 2 N and 4 Br, Hg shares edges with 2 Hg. That count leaves out C.", "The strongest bonds, judged by their lengths, form layers, and the shortest contact between those is H–H at 2.47 Å. Between atoms other than H it is C–Br at 3.84 Å.", "The formation energy is relative to N₂ molecules, H₂ molecules, solid Hg, graphite and solid Br₂.", "No moments survive from a start with parallel spins.", "The band gap is indirect, from the zone-boundary point k = (0, 1, 0) to the zone-boundary point k = (0, 1, 0.5). The least direct gap lies at the zone-boundary point k = (0, 0, 0.5). Here k is in the reciprocal axes of the conventional cell."]}, "run_times": {"relaxation_and_ground_state": ["The learned potential PET-MAD, first guess at the structure, which DFT may not use (23 atoms): 11 s on 4 vCPUs (Intel Xeon).", "r²SCAN+rVV10 single point (23 atoms, 40 k-points, spin-polarised): 9 s on 16 vCPUs (AMD EPYC).", "r²SCAN+rVV10 single point (23 atoms, 24 k-points): 8 s on 4 vCPUs (AMD EPYC).", "r²SCAN+rVV10 relaxation, 2 runs (23 atoms): 9 s (150 k-points, 2 steps) and 14 s (40 k-points, 10 steps) on 16 vCPUs (AMD EPYC).", "r²SCAN+rVV10 single point with band energies (23 atoms, 40 k-points, bands at 47 k-points): 7 s on 16 vCPUs (AMD EPYC).", "r²SCAN+rVV10 single point with band energies (23 atoms, 40 k-points, bands at 12 k-points): 11 s on 4 vCPUs (AMD EPYC).", "r²SCAN+rVV10+SOC single point with band energies (23 atoms, 24 k-points, bands at 10 k-points): 12 s on 16 vCPUs (AMD EPYC).", "Together these used 16 vCPU-minutes."]}}